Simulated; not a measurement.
{"formula": "Cs2Hg3Sn2S8", "space_group": "P-1", "property": "band gap", "method": {"name": "HSE06, without phonons or spin–orbit coupling, but for the values that name the coupling", "program": "dft", "known_error": "In our tests on 150 semiconductors to which it gave 1 to 4 eV, HSE06 missed the measured gap by 0.3 eV on average, and was up to about 1 eV too narrow in ionic ones."}, "notes": ["The change that spin–orbit coupling makes to the gap is from HSE06 made self-consistent with it.", "Coordinates of k are in the reciprocal axes of the conventional cell."], "structure": {"cell": {"a": 6.818, "b": 7.895, "c": 9.124, "alpha": 107.66, "beta": 92.71, "gamma": 109.44}, "sites": [["Cs", "2i", 0.3877, 0.5423, 0.7524], ["Hg", "1a", 0, 0, 0], ["Hg", "2i", 0.1652, 0.9135, 0.622], ["Sn", "2i", 0.2432, 0.8328, 0.2379], ["S", "2i", -0.0068, 0.6987, -0.0036], ["S", "2i", 0.1662, 0.6364, 0.3982], ["S", "2i", 0.2272, 0.1362, 0.3842], ["S", "2i", 0.4245, 0.1385, 0.8507]], "relaxed_in": "r²SCAN+rVV10", "starting_structure": "a calculated one from the Materials Project"}, "values": {"band_gap_eV": 2.63, "gap_type": "indirect", "valence_top_at": "zone-boundary point k = (0, 0, 0.5)", "conduction_bottom_at": "Γ", "least_direct_gap_eV": 2.72, "least_direct_gap_at": "Γ", "band_gap_with_spin_orbit_eV": 2.63, "least_direct_gap_with_spin_orbit_eV": 2.73}, "ground_state": {"method": "r²SCAN+rVV10", "program": "dft", "energy_above_hull_meV_per_atom": 0, "band_gap_eV": 2.01, "band_gap_with_spin_orbit_eV": 2.01, "magnetic_order": "none"}, "run_times": {"this_property": ["HSE06 single point with band energies (15 atoms, 24 k-points, bands at 4 k-points): 24 s on 32 vCPUs (AMD EPYC).", "HSE06 single point with band energies (15 atoms, 12 k-points, bands at 1 k-point): 17 s on 16 vCPUs (AMD EPYC).", "HSE06+SOC single point with band energies (15 atoms, 12 k-points, bands at 1 k-point): 84 s on 32 vCPUs (AMD EPYC).", "Together these used 62 vCPU-minutes."]}}